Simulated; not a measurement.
{"material": "amorphous SiO₂/largely crystalline HfO₂ with an oxide layer of 50% B and 50% Ca", "family": "dipole layers between amorphous silica and largely crystalline hafnia", "design": {"dopant": "Ca", "codopant": "B", "share": 50}, "added_cations_1e14_per_cm2": {"B": 3.63, "Ca": 3.63}, "method": "Learned potentials made this structure. NEP89 quenched the two films, and PET-MAD relaxed them, and then, with every mass set to 25 u, melted the middle of the stack at 5000 K, held it at 3200 K for 4.5 ps, cooled it to 1400 K in 9 ps and then to 100 K, and relaxed it. r²SCAN at 500 eV (PAW, Γ point, dipole correction) then relaxed it for up to 12 steps, towards 0.12 eV/Å. Atoms tagged 0 stayed where the potentials put them, and those tagged 2 moved as one body. The undoped stacks' and crystalline oxides' values were calculated beforehand in the DFT code, with the same PAW files. A threshold shift is the vacuum step of a blank, which is the same stack with a layer of HfO₂, less this stack's.", "check_against_measurements": "This method missed its check: for six elements, differences between mean shifts were 0.32 V off, where 0.25 was allowed and predicting no change gives 0.44. That supports a large change's direction, and not its size. The other quantities are unchecked. No measured shift was compared for B. No measured shift was compared for Ca.", "limits": "There is no silicon channel, gate metal or fixed charge, and the layer was put at the interface by hand. The potentials have no explicit long-range electrostatics. PET-MAD's energies favour large dipoles more than r²SCAN's do, so it probably exaggerates differences between layers. The slab's free faces can set its gap. The melt's height is fixed by an assumed volume for each oxide, which the added thickness mostly repeats.", "note": "This is one small glass. Its step scatters from glass to glass by 0.6 to 1.2 V, depending on the layer, so only the mean of many is a prediction. A state's shares are as the DFT code divides it among the atoms, and another division would give other shares.", "zero_of_the_shifts": "The blank only adds HfO₂ to HfO₂, which should shift nothing, yet its vacuum step lies 0.26 ± 0.05 V from that of the stack with no layer, for an unknown cause. So the zero of these shifts is unsure by about that much, and those from the blank were mostly more negative than the measured ones.", "threshold_shift_of_all_cells_V": {"mean": -0.657, "standard_error": 0.076, "cells": 128, "mean_from_the_stack_with_no_layer": -0.392}, "r2SCAN": {"vacuum_step_hafnia_less_silica_eV": -0.836, "slab_gap_eV": 4.19, "highest_filled_state_shares": {"O": 0.95, "Si": 0.01, "Hf": 0.03, "Ca": 0.0, "B": 0.01}, "lowest_empty_state_shares": {"O": 0.39, "Si": 0.0, "Hf": 0.61, "Ca": 0.0, "B": 0.0}, "threshold_shift_V": -0.53, "largest_force_left_eV_per_angstrom": 0.111, "dopants": {"B": {"effective_coordination_number": 3.21, "oxygen_bond_angstrom": 1.403, "share_of_its_oxygens_on_Si": 0.23, "share_of_its_oxygens_on_Hf": 0.69}, "Ca": {"effective_coordination_number": 4.93, "oxygen_bond_angstrom": 2.375, "share_of_its_oxygens_on_Si": 0.6, "share_of_its_oxygens_on_Hf": 0.5}}, "Si_O_Si_bridges": 42, "oxygens_on_one_Si": 12, "O_O_bonds": 0}, "structure_from_the_learned_potentials": {"cell_angstrom": [10.5, 10.5, 29.0], "elements": "O O O O O Si Si O Si Si Si Si O O O O O O Si O O O Si O Si Si O Si Si O O O O O O Si O O O O Si O O O O Si Si Si O O O Si Si Si O O O O O O O Si O O O Si O O Si Si O O Hf O O O Hf Hf O O O O Hf O O Hf O O Hf O Hf O O O Hf O O O O O Hf Hf O O O O O O O Hf O O O O O O O Hf Hf Hf Hf O O O O O Hf O O Hf Hf O O Hf Hf O O Hf Hf O Hf Hf O O O O Ca B O O Ca O O O Ca O O O B Ca B B", "tags": "000111011101001011000011101100111010001100010100101011000010011110001111122112112121112111222211122221122222211211121122211122222212112112111221111111111111111111", "positions_angstrom": [[0.65, 7.372, 8.786], [7.923, 1.244, 9.015], [8.606, 9.774, 6.002], [2.178, 4.251, 15.617], [3.078, 10.24, 10.943], [8.156, 6.548, 10.064], [7.054, 9.508, 6.444], [7.099, 6.565, 11.269], [8.328, 2.765, 9.341], [5.592, 7.03, 11.65], [3.577, 5.791, 7.377], [4.318, 9.436, 10.317], [9.646, 9.429, 8.309], [1.666, 3.479, 5.45], [9.019, 7.89, 10.283], [0.365, 2.667, 7.548], [2.792, 5.013, 13.202], [5.342, 0.14, 9.856], [6.63, 6.561, 7.18], [2.725, 1.775, 7.071], [2.504, 6.864, 6.778], [7.392, 6.573, 8.624], [2.068, 10.17, 15.355], [0.914, 1.041, 11.737], [7.939, 2.572, 12.21], [6.426, 0.661, 8.752], [8.189, 0.983, 12.495], [10.004, 4.069, 10.993], [10.016, 9.482, 6.741], [9.395, 3.806, 5.677], [9.84, 2.89, 9.903], [9.178, 5.32, 10.337], [5.186, 8.635, 11.457], [0.58, 0.2, 6.558], [4.012, 2.525, 17.006], [1.262, 1.297, 7.561], [8.175, 3.65, 7.99], [7.003, 2.709, 5.751], [7.408, 3.031, 10.701], [3.64, 8.169, 9.453], [0.353, 3.848, 6.401], [1.536, 0.612, 8.99], [5.041, 6.431, 7.468], [6.73, 9.49, 14.538], [3.737, 4.37, 6.631], [1.638, 5.616, 12.263], [5.783, 1.675, 6.06], [3.136, 2.977, 6.066], [9.306, 3.539, 12.383], [4.432, 2.27, 5.333], [9.126, 10.152, 15.175], [7.929, 3.869, 6.404], [3.282, 6.618, 9.98], [1.547, 0.212, 10.575], [6.676, 9.743, 8.017], [6.801, 7.912, 6.275], [5.627, 1.62, 7.694], [6.175, 0.134, 5.618], [5.457, 6.835, 13.193], [0.434, 5.36, 7.018], [0.163, 8.031, 6.325], [10.26, 8.525, 9.494], [0.628, 9.296, 10.605], [6.996, 2.933, 13.455], [4.661, 6.124, 10.668], [0.928, 6.899, 7.231], [2.892, 5.455, 8.808], [7.207, 5.324, 6.293], [4.392, 1.841, 15.554], [3.414, 4.426, 14.604], [2.195, 6.708, 11.203], [1.021, 4.429, 11.339], [1.415, 0.201, 19.398], [1.525, 0.196, 21.654], [10.269, 8.302, 23.664], [7.247, 9.243, 19.529], [4.912, 5.808, 19.241], [3.272, 1.613, 22.138], [2.932, 9.396, 19.269], [10.232, 6.845, 19.969], [6.773, 0.243, 23.609], [3.415, 1.438, 20.02], [10.27, 6.862, 22.141], [4.641, 5.325, 15.112], [4.169, 7.68, 15.833], [8.708, 7.9, 19.061], [5.02, 7.976, 21.85], [3.22, 6.618, 20.066], [1.41, 5.849, 19.556], [5.168, 0.509, 18.193], [5.021, 9.449, 23.239], [8.532, 5.448, 21.655], [3.271, 0.244, 23.61], [8.518, 7.974, 21.853], [2.153, 3.437, 17.523], [4.968, 7.981, 18.795], [10.004, 9.554, 19.22], [6.767, 8.302, 23.667], [5.021, 2.727, 21.847], [6.773, 5.492, 23.61], [5.022, 4.199, 23.238], [7.923, 8.06, 15.306], [8.634, 7.937, 17.148], [10.274, 5.493, 23.614], [3.272, 5.494, 23.612], [3.272, 8.304, 23.665], [8.532, 0.196, 21.655], [1.524, 5.446, 21.655], [10.274, 0.242, 23.612], [3.216, 7.943, 17.598], [7.076, 6.299, 19.605], [8.522, 2.725, 21.852], [0.986, 3.996, 19.191], [6.441, 6.781, 15.72], [0.409, 6.109, 13.22], [1.521, 7.974, 21.854], [3.63, 4.103, 18.952], [9.779, 3.007, 18.465], [3.27, 6.864, 22.14], [6.769, 6.863, 22.141], [1.522, 9.449, 23.24], [1.465, 1.603, 18.029], [8.587, 4.538, 18.881], [5.948, 1.503, 15.525], [5.026, 0.2, 21.654], [10.273, 3.052, 23.662], [8.522, 9.448, 23.24], [6.77, 3.053, 23.663], [1.524, 2.725, 21.85], [1.524, 4.198, 23.239], [8.39, 0.452, 19.521], [3.274, 3.052, 23.664], [9.225, 1.93, 15.06], [4.915, 2.355, 19.004], [6.771, 1.615, 22.139], [4.716, 6.002, 17.339], [6.647, 1.486, 20.051], [8.525, 4.198, 23.239], [5.017, 9.774, 19.624], [8.564, 1.536, 17.918], [7.486, 0.907, 14.454], [10.273, 1.611, 22.138], [5.023, 5.449, 21.653], [10.188, 1.543, 20.029], [1.855, 6.522, 17.763], [2.05, 9.258, 14.043], [0.072, 9.81, 12.951], [9.923, 0.775, 15.291], [3.504, 0.505, 15.25], [0.796, 0.749, 15.265], [6.662, 5.118, 14.085], [6.239, 4.143, 19.237], [2.061, 9.396, 16.772], [0.14, 3.589, 16.847], [4.486, 8.823, 13.954], [4.04, 2.935, 14.378], [8.907, 5.78, 14.509], [9.356, 7.912, 13.73], [9.715, 6.605, 13.787], [10.399, 3.9, 14.714], [5.015, 6.494, 16.003], [7.384, 4.933, 19.288]]}, "structure_after_r2SCAN": {"cell_angstrom": [10.5, 10.5, 29.0], "elements": "O O O O O Si Si O Si Si Si Si O O O O O O Si O O O Si O Si Si O Si Si O O O O O O Si O O O O Si O O O O Si Si Si O O O Si Si Si O O O O O O O Si O O O Si O O Si Si O O Hf O O O Hf Hf O O O O Hf O O Hf O O Hf O Hf O O O Hf O O O O O Hf Hf O O O O O O O Hf O O O O O O O Hf Hf Hf Hf O O O O O Hf O O Hf Hf O O Hf Hf O O Hf Hf O Hf Hf O O O O Ca B O O Ca O O O Ca O O O B Ca B B", "tags": "000111011101001011000011101100111010001100010100101011000010011110001111122112112121112111222211122221122222211211121122211122222212112112111221111111111111111111", "positions_angstrom": [[0.65, 7.372, 8.786], [7.923, 1.244, 9.015], [8.606, 9.774, 6.002], [1.859, 4.599, 15.645], [3.044, 10.252, 10.947], [8.105, 6.589, 10.078], [7.054, 9.508, 6.444], [7.018, 6.645, 11.249], [8.295, 2.78, 9.353], [5.52, 7.078, 11.672], [3.577, 5.791, 7.377], [4.275, 9.461, 10.289], [9.646, 9.429, 8.309], [1.666, 3.479, 5.45], [9.001, 7.91, 10.28], [0.365, 2.667, 7.548], [2.566, 5.393, 13.279], [5.31, 0.155, 9.83], [6.63, 6.561, 7.18], [2.725, 1.775, 7.071], [2.504, 6.864, 6.778], [7.392, 6.573, 8.624], [1.832, 10.556, 15.304], [0.873, 1.145, 11.672], [7.782, 2.721, 12.224], [6.426, 0.661, 8.752], [8.04, 1.154, 12.593], [9.918, 4.126, 11.026], [10.016, 9.482, 6.741], [9.395, 3.806, 5.677], [9.794, 2.932, 9.946], [9.1, 5.35, 10.336], [5.135, 8.673, 11.432], [0.58, 0.2, 6.558], [3.687, 2.997, 17.076], [1.262, 1.297, 7.561], [8.175, 3.65, 7.99], [7.003, 2.709, 5.751], [7.325, 3.074, 10.667], [3.602, 8.19, 9.424], [0.353, 3.848, 6.401], [1.536, 0.612, 8.99], [5.041, 6.431, 7.468], [6.475, 9.784, 14.547], [3.737, 4.37, 6.631], [1.418, 5.842, 12.262], [5.783, 1.675, 6.06], [3.136, 2.977, 6.066], [9.169, 3.643, 12.402], [4.432, 2.27, 5.333], [8.859, 10.468, 15.254], [7.929, 3.869, 6.404], [3.212, 6.653, 9.977], [1.518, 0.241, 10.58], [6.676, 9.743, 8.017], [6.801, 7.912, 6.275], [5.627, 1.62, 7.694], [6.175, 0.134, 5.618], [5.379, 6.948, 13.224], [0.434, 5.36, 7.018], [0.163, 8.031, 6.325], [10.256, 8.532, 9.503], [0.585, 9.34, 10.615], [6.794, 3.143, 13.418], [4.556, 6.161, 10.734], [0.928, 6.899, 7.231], [2.892, 5.455, 8.808], [7.207, 5.324, 6.293], [4.126, 2.254, 15.663], [3.138, 4.809, 14.692], [2.059, 6.814, 11.131], [0.903, 4.544, 11.432], [1.0, 0.742, 19.499], [1.069, 0.747, 21.726], [9.814, 8.852, 23.736], [6.826, 9.778, 19.56], [4.496, 6.298, 19.356], [2.816, 2.163, 22.209], [2.473, 9.908, 19.284], [9.808, 7.39, 20.03], [6.318, 0.793, 23.68], [2.958, 1.962, 20.09], [9.814, 7.412, 22.212], [4.319, 5.732, 15.248], [3.893, 8.094, 15.895], [8.289, 8.431, 19.116], [4.565, 8.526, 21.922], [2.777, 7.129, 20.141], [0.975, 6.375, 19.615], [4.736, 0.993, 18.295], [4.566, 10.0, 23.311], [8.077, 5.998, 21.726], [2.816, 0.794, 23.682], [8.063, 8.524, 21.924], [1.78, 3.908, 17.598], [4.539, 8.482, 18.881], [9.567, 10.102, 19.286], [6.312, 8.852, 23.739], [4.565, 3.278, 21.919], [6.317, 6.042, 23.681], [4.566, 4.749, 23.309], [7.679, 8.365, 15.322], [8.293, 8.353, 17.203], [9.819, 6.043, 23.686], [2.816, 6.044, 23.684], [2.817, 8.854, 23.736], [8.077, 0.746, 21.726], [1.068, 5.996, 21.727], [9.818, 0.792, 23.684], [2.853, 8.403, 17.628], [6.66, 6.83, 19.706], [8.066, 3.275, 21.924], [0.601, 4.511, 19.242], [6.164, 7.144, 15.786], [0.125, 6.379, 13.113], [1.065, 8.525, 21.925], [3.254, 4.584, 19.024], [9.364, 3.553, 18.515], [2.814, 7.414, 22.211], [6.313, 7.413, 22.212], [1.066, 9.999, 23.311], [1.063, 2.077, 18.07], [8.173, 5.094, 18.906], [5.684, 1.881, 15.609], [4.571, 0.75, 21.726], [9.818, 3.602, 23.733], [8.066, 9.998, 23.311], [6.314, 3.604, 23.735], [1.069, 3.275, 21.922], [1.068, 4.748, 23.311], [7.958, 0.994, 19.588], [2.818, 3.603, 23.736], [8.934, 2.256, 15.145], [4.516, 2.854, 19.106], [6.315, 2.165, 22.21], [4.44, 6.464, 17.449], [6.214, 2.018, 20.133], [8.069, 4.748, 23.31], [4.567, 10.264, 19.717], [8.114, 2.11, 17.998], [7.211, 1.208, 14.532], [9.817, 2.162, 22.209], [4.567, 5.999, 21.725], [9.75, 2.107, 20.09], [1.51, 6.962, 17.81], [1.893, 9.638, 13.996], [-0.164, 10.136, 12.95], [9.651, 1.098, 15.308], [3.212, 0.955, 15.329], [0.518, 1.088, 15.155], [6.376, 5.272, 14.338], [5.852, 4.656, 19.372], [1.727, 9.778, 16.705], [-0.233, 4.077, 16.897], [4.274, 8.996, 13.911], [3.841, 3.355, 14.467], [8.651, 6.082, 14.482], [9.144, 8.22, 13.734], [9.463, 6.902, 13.746], [10.131, 4.205, 14.744], [4.728, 6.909, 16.108], [6.978, 5.469, 19.378]]}, "run_times": ["melt and quench of 2 cells with the learned potential PET-MAD, 64 runs (162 atoms): 2,116 to 6,489 s each on 4 vCPUs (AMD EPYC, Intel Xeon).", "r²SCAN relaxation, 128 runs (162 atoms): 113 to 1,052 s each on 16 vCPUs (AMD EPYC, Intel Xeon).", "HSE06 single point, 4 runs (162 atoms): 430 to 796 s each on 16 vCPUs (AMD EPYC, Intel Xeon)."]}